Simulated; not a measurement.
{"formula": "BeH2", "space_group": "Ibam", "property": "Bader charges", "method": {"name": "r²SCAN, with Bader's analysis of the density", "program": "our DFT code", "known_error": "In our tests on over 100 crystals, our DFT code's and VASP's mean charges of an element differed by 0.01 e in the median, and by about 0.3 e at most, in perchlorates, where our DFT code's match a calculation with all the electrons."}, "notes": ["A Bader charge is not an oxidation state: in a salt it's usually smaller, and in an alloy it also counts how the atoms share the space.", "Our own script averages the atoms' charges, and gives any maximum of the density on a bond between two like atoms of a non-metal or metalloid to those atoms.", "The remaining notes are on the crystal's structure and ground state.", "The gap in r²SCAN is typically 20 to 30% too narrow, by our tests."], "caution": "The crystal's structure or ground state is in some doubt; see the notes after the results.", "structure": {"cell": {"a": 4.102, "b": 8.953, "c": 7.635}, "sites": [["Be", "4a", 0, 0, 0.25], ["Be", "8j", 0.1225, 0.1681, 0], ["H", "8j", 0.2228, 0.8109, 0], ["H", "16k", 0.2252, 0.0883, 0.1518]], "relaxed_in": "r²SCAN", "starting_structure": "a measured one from the Crystallography Open Database"}, "values": {"mean_charges_e": {"Be": 1.66, "H": -0.83}, "mean_basin_volumes_Å3": {"Be": 2.0, "H": 10.7}}, "ground_state": {"method": "r²SCAN", "program": "our DFT code", "energy_above_hull_meV_per_atom": 0, "magnetic_order": "none"}, "notes_on_the_results": {"notes": ["The remaining notes are on the crystal's structure and ground state.", "Only estimates put some other structures of this formula higher, so one may still be lower. They rest partly on a stored DFT result in ABINIT's r²SCAN, shifted by a fit to the scale of our DFT code's r²SCAN, and partly on a structure that a learned potential relaxed, and DFT didn't."]}, "run_times": {"this_property": ["Our DFT code, r²SCAN single point with Bader charges (18 atoms, 288 k-points): 11 s on 4 vCPUs (AMD EPYC)."]}}